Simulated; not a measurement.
{"formula": "Cs5PtAu2", "space_group": "Pbam", "property": "Bader charges", "method": {"name": "r²SCAN, with Bader's analysis of the density", "program": "our DFT code", "known_error": "In our tests on over 100 crystals, our DFT code's and VASP's mean charges of an element differed by 0.01 e in the median, and by about 0.3 e at most, in perchlorates, where our DFT code's match a calculation with all the electrons."}, "notes": ["A Bader charge is not an oxidation state: in a salt it's usually smaller, and in an alloy it also counts how the atoms share the space.", "Our own script averages the atoms' charges, and gives any maximum of the density on a bond between two like atoms of a non-metal or metalloid to those atoms.", "Electrons between the atoms, as in an electride, count as an atom's unless the density has a maximum there.", "The values leave out spin–orbit coupling."], "structure": {"cell": {"a": 9.142, "b": 14.753, "c": 5.383}, "sites": [["Cs", "2a", 0, 0, 0], ["Cs", "4g", 0.1573, 0.2977, 0], ["Cs", "4h", 0.1742, 0.583, 0.5], ["Pt", "2c", 0, 0.5, 0], ["Au", "4h", 0.0579, 0.8327, 0.5]], "relaxed_in": "r²SCAN", "starting_structure": "a calculated one from the Alexandria database"}, "values": {"mean_charges_e": {"Cs": 0.67, "Pt": -1.41, "Au": -0.97}, "mean_basin_volumes_Å3": {"Cs": 42.2, "Pt": 48.9, "Au": 51.5}}, "ground_state": {"method": "r²SCAN", "program": "our DFT code", "energy_above_hull_meV_per_atom": 39, "magnetic_order": "none"}, "run_times": {"this_property": ["Our DFT code, r²SCAN single point with Bader charges (16 atoms, 120 k-points): 13 s on 16 vCPUs (AMD EPYC)."]}}